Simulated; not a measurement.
{"fragment": "Al", "formula": "Al", "covered_by": "Al(CH3)*, 7 in the cell, or 7.7 a nm²", "face": "CoAl(110)", "about": "Part of a network of reactions for the thermal atomic layer deposition of CoAl on itself. The slab was cut from the crystal at rev-vdW-DF2's lattice (a = 2.839 Å), and is 6.2 Å thick, with its lowest 50% of atoms held and Al and Co outermost. It's the face that NiAl and RhAl have lowest in rev-vdW-DF2, and its surface energy is 5% above that of CoAl's own lowest, (210), at the middle of the film's range of chemical potentials. In rev-vdW-DF2's tests of this slab with Cl, CO and an adatom, a finer k-mesh than the energies' moved an energy of adsorption by up to 0.02 eV (0.8%), a wider cell (where the site was the same) by 0.006 eV (0.3%), and more held layers by 0.04 eV (1.9%), where the percentages are of those energies' mean size. The clean slab has no moment in rev-vdW-DF2, but r²SCAN+rVV10 has a magnetic state that is 41 meV an atom lower, which isn't used.", "method": "Plane-wave PAW DFT in our DFT code. rev-vdW-DF2 made the structures and vibrations, from starts that learned potentials proposed, and r²SCAN+rVV10, optB88-vdW and RPBE are single points on those structures. optB88-vdW is close kin to rev-vdW-DF2, so their agreement shows little. RPBE has no dispersion, so it binds large fragments too weakly, to the slab and to each other. A star marks what is adsorbed. Energies are electronic, with no zero-point energy unless they say so. PET-MAD ran with D3 dispersion. The slab is Al32Co32, with its lowest 32 atoms held, in a cell of 0.91 nm² by 25 Å, with a dipole correction. Its k-mesh is 2×2 shifted for structures and 3×3 shifted for energies, which are extrapolated from a Gaussian smearing of 0.2 eV. Each energy had a search for lower electronic states. rev-vdW-DF2's also tested for a magnet, and the other methods have spin only where it found one. In a bond or a structure the slab's atoms are marked (s) and the layer's (l), and z is from the slab's highest atom under the layer alone. Atoms count as bonded within 1.22 times the sum of their covalent radii plus 0.1 Å, and hollows of different stacking aren't told apart. Wavenumbers are with the slab held still, so by the reduced mass the stretch of a bond to one of its atoms is too low, by up to about half where that atom is much the lighter. The layer is held still too, so the stretch of a heavy atom's bond to one of its light atoms can be several times too low. The layer's copies are spectators, and whatever the equation names is added to them. Every structure has that same count, which stay whole on the slab but are arranged anew, and its energy is taken against the layer alone, as its own search arranged it, which needn't be the lowest way. What is added can squeeze the spectators into the rest of a small cell, which can cost more than on a wide face at this coverage. Only a metal atom that is added, bare or in a complex, may bond to spectators, and not if one of its ligands is their like. Any other bond to one counts as another species, and so as another step. Whether such a layer would form, or last at a process's temperature, isn't tested here.", "the_layer_alone_in_rev-vdW-DF2": {"copies_by_their_bonds": {"Al to 2 Al and 2 Co": 7}, "contacts_of_bonding_length_between_copies": {"Al–Al": 6}}, "known_errors": ["Against 9 binding energies of H, O and small molecules on Ru, Rh and Ir, derived from measurements, the mean absolute error was 0.33 eV (29% of the mean size) in rev-vdW-DF2, 0.49 (43%) in r²SCAN+rVV10, 0.33 (29%) in optB88-vdW and 0.29 (25%) in RPBE. In rev-vdW-DF2, all of them were too strong. RPBE's error is mostly that of NH₃ and two alkanes, which it binds too weakly or not at all. In rev-vdW-DF2, 7 differences between them of over 0.2 eV (0.61 on average) were 25% off, and 100% had the right sign. So rev-vdW-DF2 missed our pass mark (0.2 eV and 25%, with differences under 50% off and 85% right in sign). Trends between faces are barely tested. No measured case had a halogen, a precursor or a large ligand, or was on Mo or a compound.", "That check is of clean faces. Among spectators only two values were checked, water's binding among O on Ru and CO's barrier to burning among O on Rh (with 0.44 of a layer, against the measured 0.5), and the mean absolute error was 0.18 eV (20% of the mean size) in rev-vdW-DF2, 0.33 (37%) in r²SCAN+rVV10, 0.18 (21%) in optB88-vdW and 0.27 (30%) in RPBE. These are too few for a pass.", "A lower arrangement may exist. A fragment that is no step's reactant has seldom had such a start.", "Of 161 random states and tops on covered faces, a search twice as long from another seed found one lower by over 0.1 eV for 29 (18%), by 1.12 eV at most, and only a higher one for 25. It found one for 1 of the 2 that had none.", "In 14 random cases with no spin in the narrower cells, VASP's r²SCAN+rVV10 gave the saddles' heights over their two ends within 0.008 eV of this program's on average (1.0% of their mean size), and 0.04 eV at worst."], "search": "The learned potential PET-MAD relaxed 64 starts, and then 32 changes to the lowest. Some were set aside, as a spectator broke up (1 start); a spectator rose out of contact with the slab (1 start). Another learned potential relaxed the lowest again. DFT relaxed 4 of the proposed structures.", "reaction": "Al(solid) → Al*", "its_energy_eV": {"covered": {"rev-vdW-DF2": 0.21, "r²SCAN+rVV10": 0.29, "optB88-vdW": 0.23, "RPBE": 0.5, "range": "0.29 eV, 94% of their mean size (0.08 eV without RPBE)", "signs": "agree"}, "clean": {"rev-vdW-DF2": -0.56, "r²SCAN+rVV10": -0.54, "optB88-vdW": -0.6, "RPBE": -0.34}}, "rise_from_the_clean_face_eV": {"rev-vdW-DF2": 0.78, "r²SCAN+rVV10": 0.83, "optB88-vdW": 0.83, "RPBE": 0.84, "range": "0.06 eV, 7% of their mean size (0.05 eV without RPBE)", "signs": "agree"}, "in_rev-vdW-DF2": {"bonded": "Al to 1 Al and 2 Co; Al to a spectator's Al (×3)", "bonded_on_the_clean_face": "Al to 2 Al and 2 Co", "bonds_to_the_slab_Å": {"Al1–Co(s)": [2.46, 2.47], "Al1–Al(s)": [2.53]}, "bader_charge_e": "not given, as its basins were doubtful", "work_function_eV": {"the_layer_alone": 4.14, "with_it": 4.22}, "wavenumbers_cm-1": "155 212 286", "to_the_nearest_spectators_Å": ["Al1–Al(l) 2.85", "Al1–Al(l) 2.85", "Al1–Al(l) 3.08"], "structure_Å": "Al1 0.00 0.00 1.84; Al(s) 1.12 -0.79 -0.28; Co(s) 0.27 1.53 -0.07; Co(s) -1.35 -0.76 -0.07; Al(l) 0.93 2.69 1.87; Al(l) -2.23 -1.77 1.87; Al(l) 2.51 -1.78 1.89"}, "run_times": ["a search for a fragment's layers with the learned potential PET-MAD (119 atoms): 3,109 s on 16 vCPUs (AMD EPYC).", "anneals by molecular dynamics, and relaxations with a learned potential, and not DFT (99 atoms): 102 s on one shared H100.", "relaxations with a learned potential, and not DFT, 2 runs (99 to 100 atoms): 2 s each on one shared H100.", "rev-vdW-DF2 relaxation of a slab in our DFT code, 7 runs (99 to 100 atoms): 83 to 291 s each on 16 vCPUs (AMD EPYC, Intel Xeon).", "rev-vdW-DF2 single point on a slab in our DFT code, with a search for lower electronic states, 3 runs (99 to 100 atoms): 28 to 1,615 s each on 16 vCPUs (AMD EPYC, Intel Xeon).", "a search for a fragment's poses with the learned potential PET-MAD (65 atoms): 62 s on 16 vCPUs (AMD EPYC).", "a search for a fragment's poses among spectators with the learned potential PET-MAD (100 atoms): 494 s on 16 vCPUs (Intel Xeon).", "r²SCAN+rVV10 single point on a slab in our DFT code, with a search for lower electronic states, 2 runs (99 to 100 atoms): 118 to 243 s each on 16 vCPUs (AMD EPYC, Intel Xeon).", "optB88-vdW single point on a slab in our DFT code, with a search for lower electronic states, 2 runs (99 to 100 atoms): 36 to 41 s each on 16 vCPUs (AMD EPYC).", "RPBE single point on a slab in our DFT code, with a search for lower electronic states, 2 runs (99 to 100 atoms): 25 to 64 s each on 16 vCPUs (AMD EPYC, Intel Xeon).", "rev-vdW-DF2 force constants of an adsorbate by finite differences in our DFT code (100 atoms): 134 s on 16 vCPUs (Intel Xeon)."]}